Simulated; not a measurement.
{"material": "Ni₃B on InAlAs₂(001)", "family": "metallic compounds on III–V and II–VI semiconductors", "design": {"semiconductor": "InAlAs2", "face": "(001)", "contact": "Ni3B"}, "name": "Ni₃B on InAlAs₂(001)", "semiconductor": "InAlAs2", "semiconductor_face": "(001)", "contact": "Ni3B", "contact_structure": "relaxed from COD 8102955", "contact_space_group": "Pnma", "spin": "none, so any magnetic order is left out", "terminating_element": null, "segregated_element": null, "method": "Periodic cells of alternating semiconductor and contact, each with two interfaces and its own orientation of the contact, which takes the strain. The learned potential PET-MAD chose each cell's endings and arrangement. Our DFT code then relaxed all but the semiconductor's middle in r²SCAN (PAW, 480 eV). A barrier joins r²SCAN's Fermi level to the bulk's HSE06 band edges through the electrostatic potential in that middle, with spin–orbit coupling in the valence edge. It and the interface energy are means of the cell's two interfaces. The interface energy is against the bulk semiconductor and the strained contact, whose strain energy is the learned potential's, at the chemical potentials given, which are in the middle of any range that is left free, and against the pure element for any added atoms. That with no reservoir has each cell at the potentials that favour it least, of those that the two crystals allow with the difference between the two mixed elements held as given. A relaxation has settled once its forces are under 0.12 eV/Å and the next step promises under 0.03 eV, or once they are under 0.35 eV/Å and two steps have gained under 0.03 eV.", "check_against_measurements": {"summary": "This method failed its comparison with measurements on such contacts. Against 47 published barriers of cleanly laid contacts on III–V crystals, nearly all pure metals and two on an antimony-covered face, it was 0.30 eV off (root mean square), and 0.19 eV too low on average. The difference between two contacts on one crystal was 0.22 eV off, which is worse than the 0.17 eV of predicting none, though the difference between two semiconductors under one metal did beat that. These compounds, the ordered alloys and interface energies are unchecked. So these values are this method's, and aren't known to be a real contact's.", "properties": {}}, "notes": ["arsenic's chemical potential is against its layers as r²SCAN relaxed them, which lie much further apart than in grey arsenic", "every interface is clean and at 0 K; the search lets the outer 3 to 4 Å of each crystal mix, which for a reactive metal can take up most or all of the contact, as that may be only 11 Å thick", "the search is short and can miss the lowest arrangement, and the barriers have no image lowering or band bending", "the k-mesh is shifted to leave out the zone's centre, so states at a band's very edge aren't sampled; a negative barrier means that the Fermi level lies in the band, and its size is rough", "VASP supplied the band edges' small steps from the k-mesh to the true extrema, and the spin–orbit shift", "the two mixed elements' chemical potentials differ as the energies of formation of InAs and AlAs do, or as nearly as the contact allows", "InAlAs₂ is an ordered crystal, which stands for the alloy with equal parts"], "caution": "Some of these results are doubtful; see the notes after them.", "electron_barrier_eV": 0.61, "hole_barrier_eV": 0.75, "hse06_band_gap_eV": 1.36, "interface_energy_J_per_m2": 1.26, "interface_energy_with_no_reservoir_J_per_m2": 1.45, "values_are": "means over the cells", "cells_without_a_result": 0, "barrier_standard_error_eV": 0.1, "barrier_standard_error_is": "from these cells' scatter", "chemical_potentials_against_the_elements_eV": {"In": -0.37, "Al": -0.85, "As": -0.37, "Ni": -0.16, "B": -0.48}, "cells": [{"contact_face": "(101)", "contact_strains_percent": [0.1, -2.3], "area_angstrom2": 86.3, "formula": "Al21As43B24In20Ni85", "electron_barrier_eV": 0.81, "hole_barrier_eV": 0.55, "interface_energy_J_per_m2": 1.17, "depth_of_the_deepest_atom_whose_bonding_differs_from_the_bulks_angstrom": 4.5, "k_mesh": [4, 4, 1], "largest_force_eV_per_angstrom": 0.06, "relaxation_settled": true, "thickest_mixed_layer_angstrom": 1.0, "contact_atoms": 109, "contact_atoms_over_3.6_angstrom_from_the_semiconductors": 53, "structure_from_the_learned_potential": {"lattice_angstrom": [[4.156, 8.311, 0.0], [-8.311, 4.156, 0.0], [3.832, -0.529, 35.631]], "species": ["B", "B", "B", "B", "Ni", "Ni", "Ni", "Ni", "Ni", "Ni", "Ni", "B", "Ni", "B", "B", "B", "Ni", "Ni", "Ni", "Ni", "Ni", "Ni", "Ni", "Ni", "Ni", "Ni", "As", "Ni", "Ni", "Ni", "Ni", "As", "As", "As", "As", "In", "In", "In", "In", "In", "As", "As", "As", "As", "As", "Al", "Al", "Al", "Al", "Al", "As", "As", "As", "As", "As", "In", "In", "In", "In", "In", "As", "As", "As", "As", "As", "Al", "Al", "Al", "Al", "Al", "As", "As", "As", "As", "As", "In", "In", "In", "In", "In", "As", "As", "As", "As", "As", "Al", "Al", "Al", "Al", "Al", "As", "As", "As", "As", "As", "In", "In", "In", "In", "In", "As", "As", "As", "As", "Al", "As", "Al", "Al", "Al", "Al", "As", "As", "As", "Ni", "Ni", "Ni", "Ni", "Ni", "Ni", "Ni", "Ni", "Ni", "Al", "Ni", "Ni", "Ni", "Ni", "Ni", "Ni", "B", "B", "Ni", "B", "Ni", "Ni", "B", "Ni", "Ni", "Ni", "Ni", "Ni", "B", "B", "B", "B", "Ni", "Ni", "Ni", "Ni", "Ni", "Ni", "Ni", "Ni", "Ni", "Ni", "Ni", "Ni", "Ni", "Ni", "Ni", "Ni", "B", "B", "B", "B", "Ni", "Ni", "Ni", "Ni", "Ni", "Ni", "Ni", "Ni", "B", "B", "B", "B", "Ni", "Ni", "Ni", "Ni", "Ni", "Ni", "Ni", "Ni", "Ni", "Ni", "Ni", "Ni", "Ni", "Ni", "Ni", "Ni"], "cartesian_positions_angstrom": [[0.152, 0.55, -15.349], [-1.899, 6.822, -15.244], [-3.014, 10.18, -14.968], [-0.952, 4.013, -14.988], [2.147, 8.996, -14.901], [-6.488, 6.127, -14.871], [-4.108, 6.929, -14.697], [-0.239, 8.256, -14.708], [-2.583, 5.073, -14.596], [-6.541, 3.751, -14.57], [-0.268, 5.863, -14.596], [-5.808, 7.966, -14.587], [3.564, 7.131, -14.582], [0.524, 10.088, -14.562], [1.445, 7.326, -14.057], [-5.004, 5.23, -13.92], [-4.197, 3.422, -13.635], [0.453, 3.502, -13.676], [-1.794, 2.751, -13.693], [2.005, 5.459, -13.61], [-3.964, 9.11, -13.512], [-1.613, 9.928, -13.459], [-0.009, 1.045, -13.441], [-2.046, 7.279, -13.237], [1.023, 9.253, -12.739], [-5.686, 7.049, -12.703], [-3.62, 11.326, -12.57], [-1.213, 4.936, -12.457], [-3.693, 5.559, -12.409], [0.392, 6.86, -12.418], [-5.998, 4.42, -12.25], [-2.83, 3.451, -11.791], [0.971, 4.547, -11.71], [-0.918, 8.636, -11.68], [-3.784, 7.803, -11.674], [2.013, 6.806, -10.271], [-6.166, 5.969, -10.277], [-2.104, 1.443, -10.123], [-1.989, 6.049, -10.209], [-1.876, 10.985, -10.19], [-4.125, 10.422, -8.783], [0.04, 2.065, -8.683], [-4.129, 6.183, -8.572], [0.026, 6.281, -8.529], [-4.107, 2.086, -8.478], [-4.105, 4.165, -7.168], [-4.167, 8.337, -7.356], [0.007, -0.02, -7.307], [0.036, 4.15, -7.286], [-0.078, 8.323, -7.167], [-6.242, 4.15, -5.907], [-6.208, 8.31, -5.937], [2.08, 8.311, -5.92], [-2.013, 4.154, -5.884], [-2.16, 8.321, -5.888], [-2.078, 10.389, -4.298], [-6.233, 6.233, -4.298], [2.078, 6.233, -4.298], [-2.078, 2.078, -4.298], [-2.078, 6.233, -4.298], [-4.156, 2.078, -2.695], [-4.156, 6.233, -2.695], [-4.156, 10.389, -2.695], [0.0, 2.078, -2.695], [0.0, 6.233, -2.695], [-4.156, 4.156, -1.348], [-4.156, 8.311, -1.348], [0.0, 0.0, -1.348], [0.0, 4.156, -1.348], [0.0, 8.311, -1.348], [-6.233, 4.156, 0.0], [-6.233, 8.311, 0.0], [2.078, 8.311, 0.0], [-2.078, 4.156, 0.0], [-2.078, 8.311, 0.0], [-2.078, 10.389, 1.603], [-6.233, 6.233, 1.603], [2.078, 6.233, 1.603], [-2.078, 2.078, 1.603], [-2.078, 6.233, 1.603], [-4.156, 2.078, 3.206], [-4.156, 6.233, 3.206], [-4.156, 10.389, 3.206], [0.0, 2.078, 3.206], [0.0, 6.233, 3.206], [-4.156, 4.156, 4.554], [-4.156, 8.311, 4.554], [0.0, 0.0, 4.554], [0.0, 4.156, 4.554], [0.0, 8.311, 4.554], [-6.243, 4.206, 5.863], [-6.232, 8.345, 5.946], [2.083, 8.272, 5.893], [-2.052, 4.118, 5.965], [-2.089, 8.29, 5.862], [-2.709, 10.414, 7.321], [-6.228, 6.266, 7.535], [-1.898, 6.242, 7.503], [-2.183, 1.987, 7.566], [2.541, 6.256, 7.569], [-0.472, 10.432, 8.771], [-3.995, 6.339, 9.076], [0.022, 1.484, 9.121], [0.229, 6.532, 9.089], [-4.59, 4.164, 10.082], [-4.829, 10.134, 10.228], [-7.44, 3.707, 10.477], [-0.451, 8.623, 10.434], [0.254, 4.853, 10.861], [-3.788, 8.034, 10.957], [-2.084, 4.046, 11.083], [-2.157, 1.09, 11.157], [-6.529, 6.977, 11.156], [-3.507, 5.779, 11.745], [0.042, 1.385, 11.723], [0.49, 6.928, 11.918], [-5.886, 4.811, 11.921], [2.894, 7.466, 11.97], [-1.798, 7.768, 12.146], [2.295, 5.161, 12.17], [-3.967, 3.409, 12.337], [-1.199, 5.328, 12.826], [-1.496, 10.003, 12.834], [-3.287, 11.54, 12.98], [-1.737, 2.676, 12.961], [0.776, 9.137, 13.056], [0.598, 3.535, 13.048], [-5.22, 7.06, 13.06], [-3.697, 9.068, 13.127], [-4.528, 5.227, 13.468], [1.538, 7.33, 13.598], [3.176, 8.786, 13.993], [-5.778, 8.687, 14.059], [-2.966, 6.684, 14.028], [-6.928, 5.446, 14.03], [-3.678, 2.508, 14.092], [-0.609, 7.429, 14.174], [0.851, 5.573, 14.291], [3.17, 6.405, 14.326], [-5.383, 3.587, 14.31], [-2.963, 4.331, 14.379], [-0.294, 2.324, 14.368], [-2.311, 8.519, 14.437], [-1.368, 5.729, 14.846], [-3.519, 12.094, 14.872], [-2.266, 2.0, 15.338], [-4.332, 8.223, 15.335], [-0.507, 9.551, 15.245], [1.622, 3.29, 15.324], [-2.848, 10.224, 15.302], [-0.732, 3.935, 15.374], [1.385, 7.898, 15.564], [-4.833, 5.799, 15.473], [0.035, 1.494, 16.172], [-2.017, 7.738, 16.236], [-4.031, 3.371, 16.399], [2.198, 5.46, 16.416], [3.704, 7.398, 16.48], [-2.504, 5.34, 16.478], [-6.42, 4.043, 16.421], [-0.164, 6.098, 16.466], [0.704, 9.858, 16.931], [-5.515, 7.805, 16.933], [1.657, 7.08, 17.411], [-4.572, 5.029, 17.328], [0.578, 3.817, 17.483], [-1.485, 10.046, 17.418], [-1.756, 3.04, 17.476], [-3.827, 9.286, 17.463], [2.335, 8.965, 17.665], [-3.897, 6.887, 17.625], [-0.018, 8.166, 17.673], [-6.254, 6.091, 17.614], [-1.072, 4.897, 17.818], [-3.135, 11.139, 17.772], [-0.158, 2.07, 18.131], [-2.199, 8.348, 18.16], [-3.141, 4.56, 18.677], [3.107, 6.654, 18.749], [-5.465, 3.788, 18.638], [0.751, 5.865, 18.754], [-7.868, 4.45, 18.727], [-1.62, 6.541, 18.75], [-3.634, 2.158, 18.875], [-5.704, 8.411, 18.848], [-0.835, 4.149, 19.683], [-2.882, 10.352, 19.605], [-4.911, 5.983, 19.708], [1.338, 8.04, 19.745], [-1.313, 1.687, 19.826], [-3.402, 7.952, 19.735], [1.014, 2.508, 19.731], [-1.031, 8.695, 19.825]]}, "structure_relaxed_in_r2scan": {"lattice_angstrom": [[4.156, 8.311, 0.0], [-8.311, 4.156, 0.0], [3.839, -0.521, 35.601]], "species": ["B", "B", "B", "B", "Ni", "Ni", "Ni", "Ni", "Ni", "Ni", "Ni", "B", "Ni", "B", "B", "B", "Ni", "Ni", "Ni", "Ni", "Ni", "Ni", "Ni", "Ni", "Ni", "Ni", "As", "Ni", "Ni", "Ni", "Ni", "As", "As", "As", "As", "In", "In", "In", "In", "In", "As", "As", "As", "As", "As", "Al", "Al", "Al", "Al", "Al", "As", "As", "As", "As", "As", "In", "In", "In", "In", "In", "As", "As", "As", "As", "As", "Al", "Al", "Al", "Al", "Al", "As", "As", "As", "As", "As", "In", "In", "In", "In", "In", "As", "As", "As", "As", "As", "Al", "Al", "Al", "Al", "Al", "As", "As", "As", "As", "As", "In", "In", "In", "In", "In", "As", "As", "As", "As", "Al", "As", "Al", "Al", "Al", "Al", "As", "As", "As", "Ni", "Ni", "Ni", "Ni", "Ni", "Ni", "Ni", "Ni", "Ni", "Al", "Ni", "Ni", "Ni", "Ni", "Ni", "Ni", "B", "B", "Ni", "B", "Ni", "Ni", "B", "Ni", "Ni", "Ni", "Ni", "Ni", "B", "B", "B", "B", "Ni", "Ni", "Ni", "Ni", "Ni", "Ni", "Ni", "Ni", "Ni", "Ni", "Ni", "Ni", "Ni", "Ni", "Ni", "Ni", "B", "B", "B", "B", "Ni", "Ni", "Ni", "Ni", "Ni", "Ni", "Ni", "Ni", "B", "B", "B", "B", "Ni", "Ni", "Ni", "Ni", "Ni", "Ni", "Ni", "Ni", "Ni", "Ni", "Ni", "Ni", "Ni", "Ni", "Ni", "Ni"], "cartesian_positions_angstrom": [[0.153, 0.545, -15.352], [-1.905, 6.802, -15.241], [-3.006, 10.176, -14.954], [-0.962, 4.009, -14.961], [2.139, 8.991, -14.872], [-6.489, 6.137, -14.866], [-4.107, 6.916, -14.705], [-0.249, 8.247, -14.682], [-2.598, 5.064, -14.575], [-6.543, 3.756, -14.562], [-0.269, 5.857, -14.587], [-5.795, 7.979, -14.561], [3.568, 7.124, -14.607], [0.52, 10.081, -14.542], [1.437, 7.329, -14.039], [-5.016, 5.24, -13.912], [-4.213, 3.425, -13.631], [0.45, 3.514, -13.676], [-1.81, 2.74, -13.688], [2.011, 5.477, -13.586], [-3.971, 9.086, -13.526], [-1.604, 9.915, -13.445], [0.004, 1.055, -13.46], [-2.064, 7.286, -13.239], [0.993, 9.261, -12.698], [-5.693, 7.051, -12.699], [-3.658, 11.335, -12.558], [-1.228, 4.92, -12.451], [-3.709, 5.561, -12.394], [0.383, 6.858, -12.41], [-6.009, 4.418, -12.243], [-2.851, 3.444, -11.773], [0.96, 4.543, -11.687], [-0.954, 8.622, -11.636], [-3.808, 7.807, -11.65], [2.039, 6.773, -10.307], [-6.141, 5.973, -10.274], [-2.111, 1.441, -10.123], [-1.964, 6.044, -10.22], [-1.876, 11.0, -10.207], [-4.114, 10.421, -8.78], [0.041, 2.068, -8.688], [-4.099, 6.195, -8.573], [0.05, 6.284, -8.54], [-4.112, 2.089, -8.477], [-4.097, 4.171, -7.169], [-4.161, 8.342, -7.339], [0.008, -0.016, -7.302], [0.034, 4.15, -7.287], [-0.079, 8.323, -7.169], [-6.236, 4.152, -5.905], [-6.212, 8.309, -5.932], [2.079, 8.312, -5.916], [-2.01, 4.157, -5.88], [-2.153, 8.321, -5.879], [-2.078, 10.389, -4.298], [-6.233, 6.233, -4.298], [2.078, 6.233, -4.298], [-2.078, 2.078, -4.298], [-2.078, 6.233, -4.298], [-4.156, 2.078, -2.695], [-4.156, 6.233, -2.695], [-4.156, 10.389, -2.695], [0.0, 2.078, -2.695], [0.0, 6.233, -2.695], [-4.156, 4.156, -1.348], [-4.156, 8.311, -1.348], [0.0, 0.0, -1.348], [0.0, 4.156, -1.348], [0.0, 8.311, -1.348], [-6.233, 4.156, 0.0], [-6.233, 8.311, 0.0], [2.078, 8.311, 0.0], [-2.078, 4.156, 0.0], [-2.078, 8.311, 0.0], [-2.078, 10.389, 1.603], [-6.233, 6.233, 1.603], [2.078, 6.233, 1.603], [-2.078, 2.078, 1.603], [-2.078, 6.233, 1.603], [-4.156, 2.078, 3.206], [-4.156, 6.233, 3.206], [-4.156, 10.389, 3.206], [0.0, 2.078, 3.206], [0.0, 6.233, 3.206], [-4.156, 4.156, 4.554], [-4.156, 8.311, 4.554], [0.0, 0.0, 4.554], [0.0, 4.156, 4.554], [0.0, 8.311, 4.554], [-6.244, 4.213, 5.866], [-6.233, 8.368, 5.947], [2.085, 8.261, 5.9], [-2.056, 4.122, 5.96], [-2.093, 8.29, 5.865], [-2.683, 10.414, 7.347], [-6.229, 6.28, 7.524], [-1.913, 6.246, 7.515], [-2.173, 1.989, 7.546], [2.534, 6.262, 7.61], [-0.424, 10.408, 8.786], [-4.016, 6.33, 9.071], [0.029, 1.474, 9.105], [0.214, 6.525, 9.099], [-4.587, 4.153, 10.074], [-4.779, 10.135, 10.222], [-7.428, 3.722, 10.475], [-0.463, 8.608, 10.46], [0.224, 4.816, 10.87], [-3.755, 8.028, 10.941], [-2.107, 4.035, 11.081], [-2.132, 1.126, 11.128], [-6.516, 7.005, 11.161], [-3.493, 5.782, 11.789], [0.073, 1.378, 11.8], [0.479, 6.898, 11.907], [-5.874, 4.818, 11.919], [2.866, 7.493, 11.965], [-1.805, 7.759, 12.168], [2.296, 5.167, 12.154], [-3.985, 3.396, 12.336], [-1.198, 5.293, 12.856], [-1.494, 10.001, 12.822], [-3.281, 11.534, 12.976], [-1.744, 2.666, 12.973], [0.775, 9.126, 13.009], [0.617, 3.531, 13.086], [-5.213, 7.053, 13.068], [-3.706, 9.06, 13.132], [-4.531, 5.222, 13.485], [1.536, 7.326, 13.577], [3.183, 8.784, 14.008], [-5.784, 8.684, 14.058], [-2.963, 6.68, 14.056], [-6.91, 5.444, 14.042], [-3.675, 2.495, 14.087], [-0.6, 7.417, 14.173], [0.861, 5.575, 14.276], [3.171, 6.405, 14.306], [-5.385, 3.579, 14.307], [-2.962, 4.328, 14.377], [-0.3, 2.323, 14.373], [-2.286, 8.516, 14.41], [-1.357, 5.73, 14.851], [-3.51, 12.083, 14.868], [-2.263, 2.002, 15.342], [-4.332, 8.222, 15.332], [-0.499, 9.544, 15.244], [1.625, 3.291, 15.339], [-2.848, 10.212, 15.298], [-0.727, 3.936, 15.391], [1.398, 7.904, 15.539], [-4.838, 5.803, 15.469], [0.036, 1.489, 16.173], [-2.014, 7.738, 16.222], [-4.034, 3.377, 16.388], [2.199, 5.463, 16.404], [3.703, 7.393, 16.461], [-2.504, 5.344, 16.469], [-6.422, 4.044, 16.416], [-0.156, 6.103, 16.45], [0.702, 9.871, 16.932], [-5.511, 7.816, 16.937], [1.665, 7.091, 17.391], [-4.576, 5.034, 17.324], [0.586, 3.819, 17.492], [-1.485, 10.044, 17.423], [-1.753, 3.041, 17.48], [-3.827, 9.288, 17.453], [2.336, 8.971, 17.652], [-3.896, 6.893, 17.614], [-0.01, 8.168, 17.647], [-6.252, 6.095, 17.609], [-1.067, 4.896, 17.792], [-3.139, 11.138, 17.757], [-0.151, 2.075, 18.126], [-2.211, 8.341, 18.14], [-3.139, 4.576, 18.654], [3.111, 6.667, 18.73], [-5.473, 3.797, 18.626], [0.752, 5.878, 18.728], [-7.867, 4.451, 18.724], [-1.611, 6.541, 18.728], [-3.63, 2.178, 18.866], [-5.703, 8.425, 18.85], [-0.84, 4.148, 19.663], [-2.881, 10.356, 19.594], [-4.91, 5.994, 19.694], [1.341, 8.04, 19.722], [-1.313, 1.687, 19.819], [-3.384, 7.956, 19.724], [1.013, 2.51, 19.72], [-1.024, 8.701, 19.789]]}}, {"contact_face": "(110)", "contact_strains_percent": [-0.3, -4.3], "area_angstrom2": 69.1, "formula": "Al16As36B28In17Ni93", "electron_barrier_eV": 0.54, "hole_barrier_eV": 0.82, "interface_energy_J_per_m2": 1.36, "rough_electron_barriers_at_the_semiconductors_upper_and_lower_faces_from_the_field_in_its_middle_eV": [0.78, 0.3], "k_mesh": [4, 4, 1], "largest_force_eV_per_angstrom": 0.118, "relaxation_settled": true, "thickest_mixed_layer_angstrom": 0.7, "contact_atoms": 121, "contact_atoms_over_3.6_angstrom_from_the_semiconductors": 83, "structure_from_the_learned_potential": {"lattice_angstrom": [[8.311, 0.0, 0.0], [0.0, 8.311, 0.0], [0.926, 2.809, 40.674]], "species": ["Ni", "Ni", "B", "B", "Ni", "Ni", "Ni", "Ni", "Ni", "Ni", "Ni", "Ni", "B", "Ni", "Ni", "B", "B", "Ni", "B", "Ni", "Ni", "Ni", "Ni", "Ni", "Ni", "Ni", "Ni", "Ni", "As", "As", "As", "As", "In", "In", "In", "In", "As", "As", "As", "As", "In", "Al", "Al", "Al", "Al", "As", "As", "As", "As", "In", "In", "In", "In", "As", "As", "As", "As", "Al", "Al", "Al", "Al", "As", "As", "As", "As", "In", "In", "In", "In", "As", "As", "As", "As", "Al", "Al", "Al", "Al", "As", "As", "As", "As", "In", "In", "In", "In", "As", "As", "As", "As", "Al", "Al", "Al", "As", "Al", "As", "Ni", "As", "As", "Ni", "Ni", "Ni", "Ni", "Ni", "Ni", "Ni", "Ni", "Ni", "B", "Ni", "B", "Ni", "Ni", "B", "B", "Ni", "Ni", "Ni", "Ni", "Ni", "Ni", "Ni", "Ni", "B", "B", "Ni", "Ni", "Ni", "Ni", "B", "B", "Ni", "Ni", "Ni", "Ni", "Ni", "Ni", "Ni", "Ni", "B", "B", "Ni", "Ni", "Ni", "Ni", "B", "B", "Ni", "Ni", "Ni", "Ni", "Ni", "Ni", "Ni", "Ni", "B", "B", "Ni", "Ni", "Ni", "Ni", "B", "B", "Ni", "Ni", "Ni", "Ni", "Ni", "Ni", "Ni", "Ni", "B", "B", "Ni", "Ni", "Ni", "Ni", "B", "B", "Ni", "Ni", "Ni", "Ni", "Ni", "Ni", "Ni", "Ni", "B", "B", "Ni", "Ni"], "cartesian_positions_angstrom": [[1.827, 2.169, -15.879], [1.816, 6.311, -15.825], [3.445, 5.168, -15.789], [3.409, 0.991, -15.825], [5.33, 1.268, -15.456], [7.862, 1.314, -15.339], [5.353, 5.471, -15.336], [7.867, 5.346, -15.166], [6.404, 3.359, -15.28], [6.536, 7.51, -15.114], [3.992, 7.512, -15.185], [3.914, 3.327, -15.137], [8.415, 7.229, -14.75], [1.669, 4.248, -14.713], [1.69, 0.08, -14.758], [8.263, 3.263, -14.627], [5.246, 2.374, -13.873], [3.431, 5.698, -13.815], [5.19, 6.645, -13.767], [3.484, 1.372, -13.791], [1.217, 2.167, -13.498], [1.179, 6.384, -13.32], [5.564, 0.278, -13.196], [5.255, 4.244, -13.164], [8.126, 0.154, -13.103], [7.045, 2.428, -13.112], [6.843, 6.304, -12.788], [0.363, 4.276, -12.557], [2.821, 3.769, -12.725], [2.145, -0.012, -12.437], [6.689, 4.193, -11.445], [6.728, 8.432, -11.265], [4.37, 1.769, -11.405], [0.581, 2.013, -11.083], [1.532, 5.904, -10.766], [6.119, 6.287, -9.851], [3.835, 2.063, -8.72], [3.752, 6.206, -8.844], [0.075, 6.257, -8.552], [0.513, 2.114, -8.438], [6.368, 2.511, -9.148], [0.05, -0.017, -7.192], [0.09, 4.244, -7.162], [4.076, 8.234, -7.369], [4.067, 4.235, -7.358], [6.189, -0.005, -5.986], [6.203, 4.148, -5.993], [2.11, -0.007, -5.873], [2.131, 4.168, -5.845], [6.233, 6.233, -4.298], [6.233, 2.078, -4.298], [2.078, 6.233, -4.298], [2.078, 2.078, -4.298], [0.0, 6.233, -2.695], [0.0, 2.078, -2.695], [4.156, 6.233, -2.695], [4.156, 2.078, -2.695], [0.0, 0.0, -1.348], [0.0, 4.156, -1.348], [4.156, 8.311, -1.348], [4.156, 4.156, -1.348], [6.233, 0.0, 0.0], [6.233, 4.156, 0.0], [2.078, 0.0, 0.0], [2.078, 4.156, 0.0], [6.233, 6.233, 1.603], [6.233, 2.078, 1.603], [2.078, 6.233, 1.603], [2.078, 2.078, 1.603], [0.0, 6.233, 3.206], [0.0, 2.078, 3.206], [4.156, 6.233, 3.206], [4.156, 2.078, 3.206], [0.0, 0.0, 4.554], [0.0, 4.156, 4.554], [4.156, 8.311, 4.554], [4.156, 4.156, 4.554], [6.254, 0.025, 5.921], [6.244, 4.136, 5.94], [2.063, -0.053, 5.901], [2.064, 4.101, 5.868], [2.047, 6.141, 7.467], [2.113, 2.035, 7.472], [6.286, 6.248, 7.516], [6.183, 2.061, 7.6], [4.099, 6.559, 8.977], [4.08, 2.488, 9.117], [0.096, 2.014, 9.144], [0.057, 6.024, 9.204], [3.906, 0.378, 10.209], [0.22, 8.226, 10.42], [0.202, 3.901, 10.806], [5.906, 3.533, 11.047], [4.654, 5.783, 11.162], [6.121, 8.179, 11.281], [7.608, 6.13, 11.478], [1.939, 0.394, 12.237], [2.429, 4.195, 12.138], [5.792, 1.87, 12.706], [4.256, -0.073, 12.588], [4.695, 4.125, 12.897], [7.275, 3.972, 12.885], [7.707, 0.107, 12.842], [3.274, 6.149, 13.115], [3.306, 2.098, 13.096], [5.844, 6.456, 13.065], [1.069, 6.872, 13.467], [7.673, 5.838, 13.48], [1.011, 2.757, 13.374], [7.546, 1.914, 13.539], [2.742, 0.003, 14.466], [2.763, 4.144, 14.466], [4.425, 1.07, 14.442], [4.396, 5.339, 14.545], [0.525, 5.039, 14.914], [0.528, 0.959, 14.923], [6.325, 0.875, 14.889], [6.301, 5.023, 14.943], [7.445, 7.1, 15.043], [4.917, 2.96, 15.08], [7.459, 2.963, 15.148], [4.853, 7.22, 15.107], [1.035, 7.4, 15.481], [1.077, 3.2, 15.462], [2.679, 2.068, 15.59], [2.642, 6.221, 15.58], [4.474, 0.845, 16.513], [4.449, 4.981, 16.524], [6.088, 7.985, 16.56], [6.08, 3.82, 16.58], [2.207, -0.094, 16.956], [2.195, 4.06, 16.959], [7.996, -0.015, 17.061], [8.009, 4.149, 17.12], [0.772, 2.069, 17.144], [0.762, 6.228, 17.132], [6.554, 1.97, 17.212], [6.546, 6.134, 17.187], [2.688, 1.741, 17.587], [2.677, 5.9, 17.587], [4.302, 2.914, 17.626], [4.296, 7.072, 17.625], [6.094, -0.022, 18.585], [6.093, 4.138, 18.593], [7.715, 1.159, 18.69], [7.696, 5.355, 18.689], [3.854, 0.93, 19.035], [3.848, 5.086, 19.034], [1.329, 0.85, 19.144], [1.315, 5.006, 19.133], [2.414, 2.929, 19.203], [2.415, 7.083, 19.209], [8.202, 3.006, 19.316], [8.203, 7.186, 19.313], [4.34, 3.237, 19.636], [4.34, 7.398, 19.636], [5.957, 2.055, 19.702], [5.953, 6.216, 19.7], [7.752, 0.861, 20.705], [7.754, 5.023, 20.693], [1.053, 7.995, 20.797], [1.052, 3.833, 20.781], [5.514, -0.122, 21.109], [5.511, 4.07, 21.081], [2.978, -0.014, 21.211], [2.976, 4.138, 21.199], [4.085, 2.06, 21.268], [4.066, 6.218, 21.265], [1.548, 1.98, 21.39], [1.536, 6.141, 21.382], [6.021, 1.716, 21.697], [6.002, 5.92, 21.712], [7.627, 2.941, 21.816], [7.628, 7.098, 21.838], [1.092, 0.001, 22.822], [1.103, 4.165, 22.808], [2.714, 1.15, 22.842], [2.716, 5.332, 22.809], [7.167, 0.981, 23.23], [7.171, 5.065, 23.162], [4.633, 0.834, 23.268], [4.637, 5.01, 23.254], [5.679, 2.922, 23.252], [5.742, 7.073, 23.358], [3.189, 2.991, 23.414], [3.2, 7.156, 23.447], [7.61, 3.191, 23.852], [7.665, 7.47, 23.864], [0.959, 2.095, 23.933], [0.943, 6.255, 23.956]]}, "structure_relaxed_in_r2scan": {"lattice_angstrom": [[8.311, 0.0, 0.0], [0.0, 8.311, 0.0], [0.86, 2.808, 40.688]], "species": ["Ni", "Ni", "B", "B", "Ni", "Ni", "Ni", "Ni", "Ni", "Ni", "Ni", "Ni", "B", "Ni", "Ni", "B", "B", "Ni", "B", "Ni", "Ni", "Ni", "Ni", "Ni", "Ni", "Ni", "Ni", "Ni", "As", "As", "As", "As", "In", "In", "In", "In", "As", "As", "As", "As", "In", "Al", "Al", "Al", "Al", "As", "As", "As", "As", "In", "In", "In", "In", "As", "As", "As", "As", "Al", "Al", "Al", "Al", "As", "As", "As", "As", "In", "In", "In", "In", "As", "As", "As", "As", "Al", "Al", "Al", "Al", "As", "As", "As", "As", "In", "In", "In", "In", "As", "As", "As", "As", "Al", "Al", "Al", "As", "Al", "As", "Ni", "As", "As", "Ni", "Ni", "Ni", "Ni", "Ni", "Ni", "Ni", "Ni", "Ni", "B", "Ni", "B", "Ni", "Ni", "B", "B", "Ni", "Ni", "Ni", "Ni", "Ni", "Ni", "Ni", "Ni", "B", "B", "Ni", "Ni", "Ni", "Ni", "B", "B", "Ni", "Ni", "Ni", "Ni", "Ni", "Ni", "Ni", "Ni", "B", "B", "Ni", "Ni", "Ni", "Ni", "B", "B", "Ni", "Ni", "Ni", "Ni", "Ni", "Ni", "Ni", "Ni", "B", "B", "Ni", "Ni", "Ni", "Ni", "B", "B", "Ni", "Ni", "Ni", "Ni", "Ni", "Ni", "Ni", "Ni", "B", "B", "Ni", "Ni", "Ni", "Ni", "B", "B", "Ni", "Ni", "Ni", "Ni", "Ni", "Ni", "Ni", "Ni", "B", "B", "Ni", "Ni"], "cartesian_positions_angstrom": [[1.824, 2.167, -15.902], [1.824, 6.315, -15.843], [3.443, 5.169, -15.79], [3.414, 1.005, -15.828], [5.336, 1.284, -15.474], [7.865, 1.311, -15.367], [5.344, 5.496, -15.376], [7.872, 5.35, -15.21], [6.41, 3.377, -15.324], [6.534, 7.523, -15.148], [3.984, 7.521, -15.214], [3.917, 3.323, -15.169], [8.401, 7.23, -14.745], [1.674, 4.254, -14.723], [1.683, 0.088, -14.769], [8.272, 3.264, -14.659], [5.26, 2.389, -13.882], [3.421, 5.708, -13.822], [5.168, 6.671, -13.784], [3.499, 1.37, -13.798], [1.226, 2.173, -13.523], [1.166, 6.371, -13.341], [5.596, 0.305, -13.227], [5.274, 4.276, -13.235], [8.104, 0.152, -13.113], [7.072, 2.456, -13.173], [6.85, 6.297, -12.888], [0.407, 4.269, -12.525], [2.908, 3.701, -12.745], [2.079, -0.031, -12.428], [6.687, 4.23, -11.481], [6.696, 8.475, -11.24], [4.182, 1.49, -11.321], [0.61, 2.045, -11.092], [1.598, 5.824, -10.78], [6.149, 6.29, -9.864], [3.844, 2.077, -8.648], [3.786, 6.214, -8.821], [0.101, 6.254, -8.558], [0.435, 2.119, -8.439], [6.336, 2.408, -9.386], [0.036, -0.019, -7.202], [0.06, 4.241, -7.173], [4.084, 8.238, -7.348], [4.075, 4.246, -7.335], [6.192, -0.007, -5.953], [6.197, 4.162, -5.951], [2.099, -0.006, -5.863], [2.112, 4.166, -5.841], [6.233, 6.233, -4.298], [6.233, 2.078, -4.298], [2.078, 6.233, -4.298], [2.078, 2.078, -4.298], [0.0, 6.233, -2.695], [0.0, 2.078, -2.695], [4.156, 6.233, -2.695], [4.156, 2.078, -2.695], [0.0, 0.0, -1.348], [0.0, 4.156, -1.348], [4.156, 8.311, -1.348], [4.156, 4.156, -1.348], [6.233, 0.0, 0.0], [6.233, 4.156, 0.0], [2.078, 0.0, 0.0], [2.078, 4.156, 0.0], [6.233, 6.233, 1.603], [6.233, 2.078, 1.603], [2.078, 6.233, 1.603], [2.078, 2.078, 1.603], [0.0, 6.233, 3.206], [0.0, 2.078, 3.206], [4.156, 6.233, 3.206], [4.156, 2.078, 3.206], [0.0, 0.0, 4.554], [0.0, 4.156, 4.554], [4.156, 8.311, 4.554], [4.156, 4.156, 4.554], [6.252, 0.034, 5.916], [6.241, 4.144, 5.935], [2.064, -0.072, 5.888], [2.065, 4.102, 5.86], [2.042, 6.13, 7.482], [2.116, 2.018, 7.452], [6.274, 6.261, 7.52], [6.175, 2.071, 7.609], [4.098, 6.572, 8.98], [4.061, 2.505, 9.091], [0.094, 2.058, 9.138], [0.041, 6.088, 9.187], [3.908, 0.402, 10.219], [0.221, 8.27, 10.424], [0.224, 3.952, 10.79], [5.946, 3.558, 11.073], [4.626, 5.755, 11.162], [6.136, 8.163, 11.293], [7.681, 6.122, 11.498], [1.974, 0.366, 12.221], [2.453, 4.161, 12.146], [5.81, 1.872, 12.752], [4.284, -0.09, 12.599], [4.719, 4.114, 12.921], [7.308, 3.967, 12.912], [7.726, 0.1, 12.849], [3.279, 6.13, 13.12], [3.313, 2.086, 13.069], [5.859, 6.407, 13.065], [1.088, 6.885, 13.492], [7.708, 5.839, 13.49], [1.043, 2.767, 13.446], [7.586, 1.909, 13.534], [2.773, 0.014, 14.475], [2.806, 4.147, 14.501], [4.467, 1.071, 14.415], [4.436, 5.343, 14.538], [0.557, 5.039, 14.935], [0.552, 0.945, 14.951], [6.361, 0.858, 14.912], [6.333, 5.012, 14.964], [7.47, 7.082, 15.069], [4.945, 2.954, 15.092], [7.482, 2.948, 15.163], [4.887, 7.218, 15.104], [1.061, 7.395, 15.49], [1.092, 3.207, 15.488], [2.693, 2.078, 15.597], [2.673, 6.237, 15.594], [4.467, 0.836, 16.484], [4.453, 4.972, 16.509], [6.088, 7.983, 16.579], [6.09, 3.823, 16.601], [2.214, -0.086, 16.97], [2.214, 4.07, 16.974], [7.996, -0.008, 17.07], [8.009, 4.155, 17.118], [0.785, 2.074, 17.157], [0.776, 6.23, 17.135], [6.549, 1.966, 17.214], [6.55, 6.134, 17.2], [2.698, 1.743, 17.592], [2.688, 5.905, 17.592], [4.31, 2.908, 17.632], [4.305, 7.073, 17.627], [6.092, -0.016, 18.589], [6.086, 4.142, 18.596], [7.716, 1.163, 18.694], [7.696, 5.343, 18.701], [3.86, 0.924, 19.039], [3.852, 5.084, 19.04], [1.328, 0.846, 19.149], [1.314, 5.005, 19.137], [2.42, 2.926, 19.209], [2.421, 7.078, 19.214], [8.195, 3.01, 19.305], [8.199, 7.178, 19.3], [4.34, 3.237, 19.639], [4.339, 7.393, 19.637], [5.954, 2.061, 19.714], [5.95, 6.22, 19.71], [7.741, 0.853, 20.697], [7.743, 5.015, 20.691], [1.038, 7.994, 20.789], [1.038, 3.834, 20.775], [5.5, -0.114, 21.117], [5.496, 4.072, 21.096], [2.955, -0.007, 21.208], [2.958, 4.145, 21.2], [4.068, 2.065, 21.269], [4.055, 6.226, 21.27], [1.531, 1.992, 21.39], [1.516, 6.147, 21.373], [5.999, 1.723, 21.697], [5.983, 5.92, 21.71], [7.607, 2.933, 21.814], [7.607, 7.09, 21.837], [1.056, 0.015, 22.804], [1.07, 4.169, 22.798], [2.685, 1.141, 22.843], [2.678, 5.336, 22.806], [7.137, 0.975, 23.217], [7.137, 5.057, 23.158], [4.596, 0.825, 23.268], [4.592, 5.001, 23.257], [5.65, 2.916, 23.256], [5.708, 7.062, 23.35], [3.147, 2.983, 23.418], [3.157, 7.156, 23.441], [7.567, 3.186, 23.84], [7.626, 7.469, 23.847], [0.921, 2.102, 23.941], [0.909, 6.266, 23.948]]}}, {"contact_face": "(100)", "contact_strains_percent": [-4.3, -5.0], "area_angstrom2": 103.6, "formula": "Al24As48B36In24Ni108", "electron_barrier_eV": 0.49, "hole_barrier_eV": 0.87, "interface_energy_J_per_m2": 1.25, "rough_electron_barriers_at_the_semiconductors_upper_and_lower_faces_from_the_field_in_its_middle_eV": [0.36, 0.61], "k_mesh": [4, 2, 1], "largest_force_eV_per_angstrom": 0.056, "relaxation_settled": true, "thickest_mixed_layer_angstrom": 0.0, "contact_atoms": 144, "contact_atoms_over_3.6_angstrom_from_the_semiconductors": 84, "structure_from_the_learned_potential": {"lattice_angstrom": [[8.311, 0.0, 0.0], [0.0, 12.467, 0.0], [-1.266, -4.181, 35.589]], "species": ["B", "B", "B", "B", "Ni", "Ni", "Ni", "Ni", "Ni", "Ni", "Ni", "Ni", "Ni", "Ni", "Ni", "Ni", "Ni", "Ni", "Ni", "Ni", "B", "B", "B", "B", "Ni", "Ni", "Ni", "Ni", "Ni", "Ni", "Ni", "Ni", "B", "B", "B", "B", "Ni", "Ni", "Ni", "Ni", "Ni", "Ni", "Ni", "Ni", "As", "As", "As", "As", "Ni", "Ni", "As", "As", "In", "In", "In", "In", "In", "In", "As", "As", "As", "As", "As", "As", "Al", "Al", "Al", "Al", "Al", "Al", "As", "As", "As", "As", "As", "As", "In", "In", "In", "In", "In", "In", "As", "As", "As", "As", "As", "As", "Al", "Al", "Al", "Al", "Al", "Al", "As", "As", "As", "As", "As", "As", "In", "In", "In", "In", "In", "In", "As", "As", "As", "As", "As", "As", "Al", "Al", "Al", "Al", "Al", "Al", "As", "As", "As", "As", "As", "As", "In", "In", "In", "In", "In", "In", "As", "As", "As", "As", "As", "As", "Al", "Al", "Al", "Al", "Al", "Al", "Ni", "Ni", "Ni", "Ni", "Ni", "Ni", "Ni", "Ni", "Ni", "Ni", "B", "B", "B", "B", "Ni", "Ni", "Ni", "Ni", "Ni", "Ni", "Ni", "Ni", "B", "B", "B", "B", "Ni", "Ni", "Ni", "Ni", "Ni", "Ni", "Ni", "Ni", "B", "B", "B", "B", "Ni", "Ni", "Ni", "Ni", "Ni", "Ni", "Ni", "Ni", "Ni", "Ni", "Ni", "Ni", "Ni", "Ni", "Ni", "Ni", "B", "B", "B", "B", "Ni", "Ni", "Ni", "Ni", "Ni", "Ni", "Ni", "Ni", "B", "B", "B", "B", "Ni", "Ni", "Ni", "Ni", "Ni", "Ni", "Ni", "Ni", "Ni", "Ni", "Ni", "Ni", "Ni", "Ni", "Ni", "Ni", "B", "B", "B", "B", "Ni", "Ni", "Ni", "Ni", "Ni", "Ni", "Ni", "Ni"], "cartesian_positions_angstrom": [[0.211, 9.337, -15.934], [4.364, 3.145, -15.934], [0.18, 3.142, -15.923], [4.334, 9.341, -15.923], [1.076, 1.219, -15.677], [5.23, 11.264, -15.678], [5.234, 1.208, -15.643], [1.079, 11.275, -15.643], [1.063, 7.426, -15.598], [5.217, 5.056, -15.601], [5.2, 7.419, -15.592], [1.044, 5.064, -15.592], [3.139, 1.929, -14.85], [7.296, 10.554, -14.852], [7.276, 1.939, -14.803], [7.273, 8.141, -14.817], [3.117, 4.343, -14.816], [3.121, 10.544, -14.8], [3.124, 8.155, -14.74], [7.278, 4.329, -14.743], [6.387, 12.453, -14.448], [2.231, 0.029, -14.448], [2.264, 6.252, -14.399], [6.417, 6.23, -14.4], [5.175, 9.362, -13.948], [1.017, 3.123, -13.946], [5.079, 3.139, -13.916], [0.922, 9.345, -13.915], [4.236, 12.416, -13.827], [0.08, 0.068, -13.826], [4.232, 6.226, -13.583], [0.076, 6.256, -13.583], [7.105, 9.398, -13.27], [2.946, 3.084, -13.269], [6.981, 3.024, -13.204], [2.824, 9.458, -13.201], [6.098, 1.2, -12.759], [1.942, 11.283, -12.759], [6.41, 11.205, -12.705], [6.291, 7.456, -12.695], [2.133, 5.025, -12.694], [2.25, 1.276, -12.704], [6.268, 4.993, -12.656], [2.116, 7.487, -12.654], [4.233, 8.153, -12.022], [0.074, 4.333, -12.02], [4.206, 4.288, -11.994], [0.053, 8.19, -11.997], [4.119, 10.5, -12.013], [8.273, 1.988, -12.01], [4.174, 0.346, -11.65], [0.019, 12.142, -11.648], [6.303, 6.248, -10.339], [2.15, 6.239, -10.338], [6.244, 2.018, -10.259], [2.09, 10.465, -10.261], [6.159, 10.46, -10.252], [2.002, 2.012, -10.247], [4.214, 6.268, -8.678], [0.058, 6.21, -8.68], [8.287, 10.297, -8.634], [4.131, 2.18, -8.631], [8.284, 2.068, -8.522], [4.13, 10.409, -8.524], [-0.013, -0.06, -7.253], [8.325, 4.18, -7.245], [8.328, 8.248, -7.265], [4.144, 0.07, -7.252], [4.173, 4.23, -7.263], [4.168, 8.299, -7.246], [6.222, -0.001, -5.911], [6.242, 4.167, -5.91], [6.251, 8.302, -5.913], [2.066, 0.001, -5.912], [2.096, 4.166, -5.912], [2.086, 8.301, -5.91], [6.233, 10.389, -4.298], [6.233, 2.078, -4.298], [6.233, 6.233, -4.298], [2.078, 10.389, -4.298], [2.078, 2.078, -4.298], [2.078, 6.233, -4.298], [0.0, 10.389, -2.695], [0.0, 2.078, -2.695], [0.0, 6.233, -2.695], [4.156, 10.389, -2.695], [4.156, 2.078, -2.695], [4.156, 6.233, -2.695], [0.0, 0.0, -1.348], [8.311, 4.156, -1.348], [8.311, 8.311, -1.348], [4.156, 0.0, -1.348], [4.156, 4.156, -1.348], [4.156, 8.311, -1.348], [6.233, 0.0, 0.0], [6.233, 4.156, 0.0], [6.233, 8.311, 0.0], [2.078, 0.0, 0.0], [2.078, 4.156, 0.0], [2.078, 8.311, 0.0], [6.233, 10.389, 1.603], [6.233, 2.078, 1.603], [6.233, 6.233, 1.603], [2.078, 10.389, 1.603], [2.078, 2.078, 1.603], [2.078, 6.233, 1.603], [0.0, 10.389, 3.206], [0.0, 2.078, 3.206], [0.0, 6.233, 3.206], [4.156, 10.389, 3.206], [4.156, 2.078, 3.206], [4.156, 6.233, 3.206], [0.0, 0.0, 4.554], [8.311, 4.156, 4.554], [8.311, 8.311, 4.554], [4.156, 0.0, 4.554], [4.156, 4.156, 4.554], [4.156, 8.311, 4.554], [6.25, 0.058, 5.974], [6.25, 4.085, 5.973], [6.213, 8.304, 5.825], [2.094, 0.059, 5.975], [2.095, 4.084, 5.973], [2.057, 8.304, 5.825], [1.9, 6.251, 7.42], [6.056, 6.252, 7.42], [6.054, 10.356, 7.421], [1.898, 10.356, 7.421], [6.706, 2.072, 7.691], [2.551, 2.072, 7.693], [8.142, 6.587, 9.008], [3.982, 10.008, 9.005], [8.138, 10.008, 9.005], [3.986, 6.587, 9.008], [0.561, 2.062, 9.531], [4.719, 2.063, 9.532], [3.615, 4.87, 10.589], [7.77, 4.871, 10.589], [3.617, 11.721, 10.592], [7.773, 11.72, 10.592], [2.773, 8.296, 10.746], [6.929, 8.296, 10.746], [2.86, 2.064, 10.934], [7.015, 2.065, 10.937], [4.878, 7.02, 11.311], [0.722, 7.02, 11.311], [0.723, 9.573, 11.312], [4.879, 9.574, 11.312], [0.804, 0.839, 11.523], [0.804, 3.288, 11.52], [4.96, 3.289, 11.521], [4.96, 0.838, 11.524], [1.529, 11.431, 11.554], [1.528, 5.159, 11.553], [5.684, 5.16, 11.553], [5.685, 11.431, 11.554], [2.793, 6.403, 12.44], [6.948, 6.403, 12.44], [2.792, 10.188, 12.443], [6.948, 10.188, 12.443], [2.8, 0.144, 12.579], [6.956, 0.143, 12.58], [6.957, 3.981, 12.579], [2.8, 3.981, 12.578], [8.0, 8.295, 12.752], [3.844, 8.296, 12.752], [3.749, 2.062, 12.812], [7.907, 2.064, 12.813], [0.786, 11.389, 13.336], [0.787, 5.206, 13.336], [4.942, 5.206, 13.335], [4.941, 11.389, 13.336], [1.685, 8.294, 13.433], [5.84, 8.295, 13.433], [1.752, 2.063, 13.582], [5.908, 2.062, 13.583], [3.072, 11.375, 14.156], [7.229, 5.214, 14.156], [3.073, 5.214, 14.155], [7.23, 11.375, 14.156], [8.068, 9.467, 14.418], [3.913, 9.468, 14.419], [8.066, 7.122, 14.42], [3.91, 7.124, 14.419], [3.954, 0.878, 14.487], [3.956, 3.246, 14.486], [8.111, 3.248, 14.488], [8.109, 0.879, 14.488], [5.998, 10.192, 15.243], [6.031, 4.001, 15.249], [1.841, 10.19, 15.242], [1.876, 4.001, 15.25], [6.031, 0.122, 15.251], [5.996, 6.399, 15.243], [1.875, 0.123, 15.25], [1.842, 6.397, 15.246], [1.042, 2.063, 15.566], [0.997, 8.294, 15.552], [5.197, 2.06, 15.566], [5.153, 8.295, 15.551], [8.008, 11.392, 16.073], [7.998, 5.199, 16.079], [3.843, 11.391, 16.078], [3.853, 5.197, 16.073], [7.039, 2.062, 16.412], [7.04, 8.294, 16.39], [2.884, 2.062, 16.411], [2.884, 8.296, 16.39], [5.735, 11.413, 16.881], [5.747, 5.18, 16.88], [1.59, 11.409, 16.88], [1.579, 5.176, 16.882], [0.725, 3.251, 17.201], [0.724, 9.478, 17.224], [4.883, 3.244, 17.199], [4.875, 9.482, 17.218], [0.726, 0.878, 17.199], [0.719, 7.107, 17.22], [4.88, 0.871, 17.201], [4.879, 7.11, 17.224], [6.946, 10.235, 18.002], [6.96, 3.979, 18.025], [2.79, 10.233, 18.028], [2.808, 3.982, 18.018], [6.963, 0.139, 18.019], [6.945, 6.355, 18.03], [2.803, 0.142, 18.024], [2.79, 6.353, 18.002], [7.825, 2.061, 18.355], [7.803, 8.288, 18.318], [3.669, 2.061, 18.354], [3.648, 8.301, 18.318], [0.8, 11.441, 18.82], [0.825, 5.157, 18.842], [4.978, 11.432, 18.839], [4.955, 5.148, 18.82], [5.929, 2.05, 19.181], [5.958, 8.304, 19.18], [1.773, 2.072, 19.181], [1.804, 8.284, 19.18]]}, "structure_relaxed_in_r2scan": {"lattice_angstrom": [[8.311, 0.0, 0.0], [0.0, 12.467, 0.0], [-1.27, -4.182, 35.572]], "species": ["B", "B", "B", "B", "Ni", "Ni", "Ni", "Ni", "Ni", "Ni", "Ni", "Ni", "Ni", "Ni", "Ni", "Ni", "Ni", "Ni", "Ni", "Ni", "B", "B", "B", "B", "Ni", "Ni", "Ni", "Ni", "Ni", "Ni", "Ni", "Ni", "B", "B", "B", "B", "Ni", "Ni", "Ni", "Ni", "Ni", "Ni", "Ni", "Ni", "As", "As", "As", "As", "Ni", "Ni", "As", "As", "In", "In", "In", "In", "In", "In", "As", "As", "As", "As", "As", "As", "Al", "Al", "Al", "Al", "Al", "Al", "As", "As", "As", "As", "As", "As", "In", "In", "In", "In", "In", "In", "As", "As", "As", "As", "As", "As", "Al", "Al", "Al", "Al", "Al", "Al", "As", "As", "As", "As", "As", "As", "In", "In", "In", "In", "In", "In", "As", "As", "As", "As", "As", "As", "Al", "Al", "Al", "Al", "Al", "Al", "As", "As", "As", "As", "As", "As", "In", "In", "In", "In", "In", "In", "As", "As", "As", "As", "As", "As", "Al", "Al", "Al", "Al", "Al", "Al", "Ni", "Ni", "Ni", "Ni", "Ni", "Ni", "Ni", "Ni", "Ni", "Ni", "B", "B", "B", "B", "Ni", "Ni", "Ni", "Ni", "Ni", "Ni", "Ni", "Ni", "B", "B", "B", "B", "Ni", "Ni", "Ni", "Ni", "Ni", "Ni", "Ni", "Ni", "B", "B", "B", "B", "Ni", "Ni", "Ni", "Ni", "Ni", "Ni", "Ni", "Ni", "Ni", "Ni", "Ni", "Ni", "Ni", "Ni", "Ni", "Ni", "B", "B", "B", "B", "Ni", "Ni", "Ni", "Ni", "Ni", "Ni", "Ni", "Ni", "B", "B", "B", "B", "Ni", "Ni", "Ni", "Ni", "Ni", "Ni", "Ni", "Ni", "Ni", "Ni", "Ni", "Ni", "Ni", "Ni", "Ni", "Ni", "B", "B", "B", "B", "Ni", "Ni", "Ni", "Ni", "Ni", "Ni", "Ni", "Ni"], "cartesian_positions_angstrom": [[0.205, 9.339, -15.945], [4.36, 3.15, -15.946], [0.162, 3.149, -15.936], [4.317, 9.339, -15.935], [1.083, 1.223, -15.67], [5.238, 11.266, -15.67], [5.249, 1.209, -15.658], [1.094, 11.279, -15.657], [1.059, 7.426, -15.603], [5.214, 5.062, -15.604], [5.192, 7.416, -15.594], [1.036, 5.072, -15.595], [3.145, 1.947, -14.87], [7.301, 10.541, -14.87], [7.29, 1.944, -14.786], [7.269, 8.137, -14.817], [3.113, 4.351, -14.818], [3.134, 10.545, -14.784], [3.121, 8.158, -14.739], [7.276, 4.33, -14.741], [6.383, 12.464, -14.445], [2.227, 0.025, -14.444], [2.255, 6.257, -14.389], [6.41, 6.231, -14.39], [5.188, 9.357, -13.973], [1.032, 3.131, -13.973], [5.082, 3.138, -13.938], [0.926, 9.349, -13.937], [4.228, 12.45, -13.837], [0.072, 0.039, -13.837], [4.242, 6.236, -13.602], [0.086, 6.251, -13.602], [7.128, 9.41, -13.267], [2.972, 3.078, -13.267], [6.977, 3.038, -13.192], [2.821, 9.45, -13.19], [6.088, 1.212, -12.769], [1.932, 11.277, -12.768], [6.384, 11.204, -12.744], [6.304, 7.45, -12.69], [2.149, 5.037, -12.69], [2.227, 1.284, -12.745], [6.276, 4.99, -12.648], [2.121, 7.497, -12.646], [4.244, 8.16, -11.982], [0.088, 4.328, -11.981], [4.209, 4.268, -11.989], [0.053, 8.218, -11.99], [4.121, 10.51, -12.088], [8.276, 1.979, -12.087], [4.162, 0.333, -11.63], [0.007, 12.155, -11.63], [6.29, 6.241, -10.35], [2.135, 6.245, -10.349], [6.265, 2.046, -10.294], [2.11, 10.438, -10.295], [6.157, 10.436, -10.292], [2.001, 2.049, -10.291], [4.202, 6.262, -8.66], [0.046, 6.216, -8.661], [8.291, 10.308, -8.64], [4.135, 2.169, -8.639], [8.292, 2.079, -8.521], [4.136, 10.398, -8.522], [-0.013, -0.052, -7.257], [8.323, 4.176, -7.234], [8.324, 8.265, -7.261], [4.142, 0.061, -7.257], [4.168, 4.212, -7.26], [4.168, 8.301, -7.234], [6.222, 0.0, -5.901], [6.238, 4.167, -5.894], [6.251, 8.302, -5.895], [2.066, 0.001, -5.901], [2.095, 4.167, -5.895], [2.082, 8.301, -5.894], [6.233, 10.389, -4.298], [6.233, 2.078, -4.298], [6.233, 6.233, -4.298], [2.078, 10.389, -4.298], [2.078, 2.078, -4.298], [2.078, 6.233, -4.298], [0.0, 10.389, -2.695], [0.0, 2.078, -2.695], [0.0, 6.233, -2.695], [4.156, 10.389, -2.695], [4.156, 2.078, -2.695], [4.156, 6.233, -2.695], [0.0, 0.0, -1.348], [8.311, 4.156, -1.348], [8.311, 8.311, -1.348], [4.156, 0.0, -1.348], [4.156, 4.156, -1.348], [4.156, 8.311, -1.348], [6.233, 0.0, 0.0], [6.233, 4.156, 0.0], [6.233, 8.311, 0.0], [2.078, 0.0, 0.0], [2.078, 4.156, 0.0], [2.078, 8.311, 0.0], [6.233, 10.389, 1.603], [6.233, 2.078, 1.603], [6.233, 6.233, 1.603], [2.078, 10.389, 1.603], [2.078, 2.078, 1.603], [2.078, 6.233, 1.603], [0.0, 10.389, 3.206], [0.0, 2.078, 3.206], [0.0, 6.233, 3.206], [4.156, 10.389, 3.206], [4.156, 2.078, 3.206], [4.156, 6.233, 3.206], [0.0, 0.0, 4.554], [8.311, 4.156, 4.554], [8.311, 8.311, 4.554], [4.156, 0.0, 4.554], [4.156, 4.156, 4.554], [4.156, 8.311, 4.554], [6.249, 0.062, 5.96], [6.249, 4.088, 5.96], [6.218, 8.309, 5.83], [2.093, 0.062, 5.961], [2.093, 4.088, 5.96], [2.062, 8.309, 5.83], [1.887, 6.25, 7.426], [6.043, 6.25, 7.426], [6.043, 10.366, 7.428], [1.888, 10.366, 7.428], [6.684, 2.074, 7.708], [2.528, 2.075, 7.71], [8.125, 6.58, 9.012], [3.97, 10.018, 9.009], [8.126, 10.017, 9.01], [3.969, 6.581, 9.012], [0.536, 2.064, 9.549], [4.693, 2.066, 9.55], [3.608, 4.862, 10.596], [7.763, 4.862, 10.596], [3.608, 11.732, 10.597], [7.764, 11.731, 10.597], [2.758, 8.297, 10.749], [6.913, 8.297, 10.749], [2.872, 2.063, 10.982], [7.027, 2.064, 10.984], [4.874, 7.012, 11.324], [0.718, 7.011, 11.324], [0.719, 9.583, 11.324], [4.874, 9.584, 11.324], [0.817, 0.829, 11.537], [0.817, 3.298, 11.537], [4.972, 3.299, 11.537], [4.973, 0.829, 11.538], [1.52, 11.428, 11.557], [1.519, 5.166, 11.557], [5.675, 5.166, 11.557], [5.675, 11.428, 11.558], [2.797, 6.402, 12.437], [6.953, 6.402, 12.437], [2.797, 10.191, 12.437], [6.952, 10.191, 12.437], [2.806, 0.14, 12.59], [6.962, 0.14, 12.591], [6.962, 3.987, 12.59], [2.806, 3.987, 12.59], [8.017, 8.296, 12.75], [3.861, 8.297, 12.75], [3.772, 2.063, 12.826], [7.929, 2.063, 12.827], [0.782, 11.386, 13.349], [0.782, 5.208, 13.349], [4.937, 5.208, 13.349], [4.938, 11.386, 13.35], [1.701, 8.296, 13.433], [5.857, 8.296, 13.433], [1.759, 2.063, 13.575], [5.915, 2.063, 13.575], [3.064, 11.373, 14.164], [7.22, 5.22, 14.164], [3.065, 5.22, 14.164], [7.221, 11.373, 14.165], [8.063, 9.465, 14.414], [3.908, 9.466, 14.414], [8.063, 7.127, 14.415], [3.906, 7.128, 14.414], [3.956, 0.882, 14.482], [3.956, 3.243, 14.482], [8.112, 3.244, 14.482], [8.112, 0.883, 14.483], [5.996, 10.191, 15.246], [6.032, 4.004, 15.247], [1.84, 10.19, 15.244], [1.877, 4.004, 15.249], [6.032, 0.121, 15.249], [5.995, 6.402, 15.244], [1.876, 0.122, 15.248], [1.84, 6.401, 15.247], [1.031, 2.065, 15.568], [0.994, 8.296, 15.55], [5.187, 2.061, 15.568], [5.15, 8.296, 15.55], [8.013, 11.389, 16.072], [8.004, 5.205, 16.076], [3.849, 11.388, 16.075], [3.858, 5.203, 16.071], [7.036, 2.064, 16.39], [7.038, 8.295, 16.378], [2.881, 2.062, 16.39], [2.882, 8.298, 16.378], [5.741, 11.412, 16.875], [5.75, 5.182, 16.873], [1.594, 11.41, 16.873], [1.585, 5.18, 16.876], [0.718, 3.253, 17.186], [0.72, 9.478, 17.212], [4.877, 3.243, 17.186], [4.871, 9.481, 17.208], [0.721, 0.883, 17.186], [0.715, 7.111, 17.209], [4.873, 0.873, 17.186], [4.875, 7.114, 17.212], [6.942, 10.235, 18.001], [6.954, 3.983, 18.013], [2.784, 10.236, 18.02], [2.805, 3.985, 18.001], [6.96, 0.14, 18.001], [6.94, 6.356, 18.02], [2.798, 0.143, 18.012], [2.787, 6.356, 18.001], [7.826, 2.064, 18.335], [7.81, 8.293, 18.31], [3.67, 2.062, 18.335], [3.654, 8.298, 18.309], [0.79, 11.448, 18.813], [0.825, 5.154, 18.839], [4.98, 11.438, 18.838], [4.945, 5.144, 18.814], [5.927, 2.048, 19.166], [5.96, 8.305, 19.156], [1.771, 2.078, 19.166], [1.805, 8.287, 19.156]]}}], "notes_on_the_results": {"notes": ["in cell 2 the two interfaces together are rich in the semiconductor's anions, as the search could choose among a face's endings and add atoms; a real contact with fewer to draw on could have another barrier", "the search could add or remove atoms at the chemical potentials given, as if from a reservoir, and the interface energy includes what that gained; had the two crystals been their only source, with pure elements left over or the alloy's proportions shifted, the same cells would give 1.45 J/m², or less if those elements reacted in turn", "along (001) this ordered alloy is a stack of pure planes, and the search tried only three of each face's four endings, so which parent compound's layer meets the contact, and a surplus of up to a plane, may come from that limit or from only a slight preference"]}, "run_times": ["structure search with the learned potential PET-MAD, 3 runs (190 to 240 atoms): 1,343 to 1,785 s each on 16 vCPUs (AMD EPYC).", "r²SCAN relaxation in our DFT code, 2 runs (190 to 193 atoms): 368 to 403 s each on 16 vCPUs (AMD EPYC).", "r²SCAN single point in our DFT code (193 atoms): 1,413 s on 60 vCPUs (AMD EPYC).", "r²SCAN single point in our DFT code, 2 runs (190 to 240 atoms): 459 to 1,227 s each on 60 vCPUs (AMD EPYC, Intel Xeon).", "r²SCAN relaxation in our DFT code (240 atoms): 208 s on 60 vCPUs (AMD EPYC)."]}